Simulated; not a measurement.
{"step": "(CH3)2NNH2* + O* → CH3N(CH2)NH2* + OH*", "face": "W(110)", "about": "Part of a network of reactions for the thermal atomic layer deposition of W on itself. The slab was cut from the crystal at rev-vdW-DF2's lattice (a = 3.172 Å), and is 6.7 Å thick, with its lowest 50% of atoms held. In rev-vdW-DF2's tests of this slab with Cl, CO and an adatom, a finer k-mesh than the energies' moved an energy of adsorption by up to 0.04 eV (2.1%), a wider cell (where the site was the same) by 0.010 eV (0.5%), and more held layers by 0.02 eV (0.8%), where the percentages are of those energies' mean size.", "method": "Plane-wave PAW DFT in our DFT code. rev-vdW-DF2 made the structures and vibrations, from starts that learned potentials proposed, and r²SCAN+rVV10, optB88-vdW and RPBE are single points on those structures. optB88-vdW is close kin to rev-vdW-DF2, so their agreement shows little, and RPBE has no dispersion, so it binds large fragments too weakly. A star marks what is adsorbed. Each fragment is alone in its cell on a clean face, where a film that grows is crowded and rough. Energies are electronic, with no zero-point energy unless they say so. The slab is W64, with its lowest 32 atoms held, in a cell of 1.14 nm² by 25 Å, with a dipole correction. Its k-mesh is 3×3 for structures and 3×3 for energies, which are extrapolated from a Gaussian smearing of 0.2 eV. Each energy had a search for lower electronic states. rev-vdW-DF2's also tested for a magnet, and the other methods have spin only where it found one. Wavenumbers are with the slab held still, so by the reduced mass the stretch of a bond to one of its atoms is too low, by up to about half where that atom is much the lighter. Reactants and products are each at their lowest found, and apart, from runs that aren't among those timed here. Atoms count as bonded within 1.22 times the sum of their covalent radii plus 0.1 Å, and hollows of different stacking aren't told apart.", "search": "The learned potential PET-MAD began 18 scans and 40 guesses with the bonds half made, and refined the lowest, which it also tried at 24 other places. Another learned potential climbed from 32 copies of the lowest tops. DFT tried 3 of the lowest paths, and a lower one may exist. Moves between sites and conformers are taken to be faster than the step. One calculator jumped between all these structures, which is the likely cause of any warning on its trajectory's energy.", "known_errors": ["Against 15 barriers of small molecules on Ru, Rh, Ir and NiAl, derived from measurements (three are those of functionals that match molecular beams, one of them RPBE), the mean absolute error was 0.41 eV (46% of the mean size) in rev-vdW-DF2, 0.50 (55%) in r²SCAN+rVV10, 0.35 (39%) in optB88-vdW and 0.16 (18%) in RPBE. On average rev-vdW-DF2 put the 7 from the gas 0.56 eV (77%) too low, the 5 splittings on the surface 0.29 eV (31%) too low and the 3 recombinations 0.28 eV (22%) too high. In rev-vdW-DF2, 29 differences between them of over 0.2 eV (0.87 on average) were 58% off, and 86% had the right sign. So rev-vdW-DF2 missed our pass mark (0.2 eV and 25%, with differences under 50% off and 85% right in sign). RPBE met it. Trends between faces are barely tested. No measured case had a halogen, a precursor or a large ligand, or was on Mo or a silicide.", "A random 162 steps were searched again on PET-MAD alone, about three times as hard and from another seed. In rev-vdW-DF2 its top was over 0.1 eV lower (about 14% of a typical barrier) in 24, and that much higher in 11. Only 10 of the lower ones were converged saddles that lead to the products, and those were at most 0.5 eV lower.", "As a test of the program alone, VASP made r²SCAN+rVV10 single points on the same structures for 1099 steps of smaller fragments without spin. Its barriers differed from our DFT code's by a mean 0.004 eV (0.6% of their mean size), and by at most 0.03."], "outcome": "The top is a saddle that was converged on DFT's forces, with a negative curvature along its mode. DFT relaxations from its two sides gave the structures before and after it. Those could stop at 0.05 eV/Å, so either may be a shelf and no true minimum.", "top_above_the_reactants_eV": {"rev-vdW-DF2": 1.4, "r²SCAN+rVV10": 1.45, "optB88-vdW": 1.48, "RPBE": 1.55, "range": "0.15 eV, 10% of their mean size (0.08 eV without RPBE)"}, "reaction_energy_eV": {"rev-vdW-DF2": 0.41, "r²SCAN+rVV10": 0.34, "optB88-vdW": 0.52, "RPBE": 0.6, "range": "0.26 eV, 56% of their mean size (0.18 eV without RPBE)", "signs": "agree"}, "rates": {"about": "By transition-state theory, at kT/h over the highest in free energy of the top and the two sides, with no tunnelling, diffusion or count of equivalent paths. Where two fragments meet, a constant is per site, and is to be multiplied by both coverages. The adsorbate's atoms vibrate harmonically on a rigid slab, with imaginary modes and those under 50 cm⁻¹ raised to that, which understates the entropy of what is loosely bound.", "°C": [200, 300, 400], "forward": {"rev-vdW-DF2_zero_point_change_to_the_top_eV": -0.14, "rev-vdW-DF2_prefactor_over_the_top_at_300_°C_per_s": "1.8e+12", "log10_rate_constant_per_s": {"rev-vdW-DF2": [-1.2, 1.2, 2.8], "r²SCAN+rVV10": [-1.8, 0.7, 2.4], "optB88-vdW": [-2.1, 0.4, 2.2], "RPBE": [-2.8, -0.1, 1.7], "range": [1.6, 1.3, 1.1], "range_without_RPBE": [0.9, 0.8, 0.6]}}, "backward": {"rev-vdW-DF2_zero_point_change_to_the_top_eV": -0.07, "rev-vdW-DF2_prefactor_over_the_top_at_300_°C_per_s": "5.8e+12", "log10_rate_constant_per_s": {"rev-vdW-DF2": [3.1, 4.8, 6.0], "r²SCAN+rVV10": [1.7, 3.7, 5.0], "optB88-vdW": [3.3, 5.0, 6.1], "RPBE": [3.5, 5.1, 6.3], "range": [1.8, 1.4, 1.3], "range_without_RPBE": [1.6, 1.3, 1.1]}}}, "in_rev-vdW-DF2": {"apart": {"(CH3)2NNH2*": "N to 1 W (×2)", "O*": "O to 3 W", "CH3N(CH2)NH2*": "C to 2 W; H to 1 W; N to 1 W (×2)", "OH*": "O to 3 W"}, "along_the_path": {"before": {"eV_against_the_top_on_the_structures_mesh": -1.36, "parting_C1–H4_Å": 1.1, "forming_H4–O13_Å": 2.61, "bonded": "N to 1 W (×2); O to 3 W"}, "top": {"eV_against_the_top_on_the_structures_mesh": 0.0, "parting_C1–H4_Å": 1.44, "forming_H4–O13_Å": 1.25, "bonded": "C to 1 W; H to 1 W; N to 1 W (×2); O to 3 W"}, "after": {"eV_against_the_top_on_the_structures_mesh": -0.64, "parting_C1–H4_Å": 2.51, "forming_H4–O13_Å": 0.98, "bonded": "C to 1 W; N to 1 W (×2); O to 2 W"}}, "at_the_top": {"bonds_to_the_slab_Å": {"C1–W(s)": [2.5], "H4–W(s)": [1.98], "N5–W(s)": [2.31], "N10–W(s)": [2.26], "O13–W(s)": [2.06, 2.11, 2.35]}, "own_bonds_Å": {"C1–N5": 1.5, "N5–C6": 1.49, "N5–N10": 1.48, "H4–O13": 1.25}, "bader_charge_e": -1.07, "bader_charges_e": {"C1": -0.05, "N5": -0.67, "C6": 0.27, "N10": -0.75, "O13": -1.14}, "work_function_eV": {"clean": 5.02, "with_it": 3.7}, "d_band_centre_of_the_bonded_atoms_when_clean_eV": 0.0, "largest_move_of_a_slab_atom_Å": 0.1, "wavenumbers_cm-1": "1279i 123 124 148 203 283 306 320 336 354 429 461 512 555 593 604 769 903 962 1018 1064 1095 1143 1184 1243 1293 1378 1397 1418 1439 1532 1656 2847 2907 2962 3005 3044 3239 3338", "structure_Å": "C1 0.00 0.00 2.44; H2 -0.70 0.26 3.26; H3 1.02 0.17 2.82; H4 -0.05 1.31 1.85; N5 -0.08 -1.49 2.22; C6 0.62 -2.20 3.32; H7 0.52 -3.29 3.16; H8 1.68 -1.94 3.28; H9 0.19 -1.91 4.30; N10 -1.50 -1.90 2.20; H11 -2.04 -1.30 2.85; H12 -1.53 -2.87 2.54; O13 -0.01 2.47 1.39; W(s) -0.37 0.59 0.03; W(s) 0.60 -1.98 0.07; W(s) -2.22 -1.95 0.06; W(s) -1.35 3.25 0.03; W(s) 1.48 3.18 0.07"}}, "run_times": ["a search for a fragment's poses with the learned potential PET-MAD (76 atoms): 262 s on 16 vCPUs (AMD EPYC).", "a search for a step's saddles with the learned potential PET-MAD (77 atoms): 991 s on 16 vCPUs (AMD EPYC).", "rev-vdW-DF2 search for a saddle and its ends in our DFT code, with the learned potential PET-MAD choosing the steps (77 atoms): 1,325 s on 16 vCPUs (AMD EPYC).", "rev-vdW-DF2 relaxation of a slab in our DFT code (64 atoms): 78 s on 16 vCPUs (Intel Xeon).", "rev-vdW-DF2 single point on a slab in our DFT code, with a search for lower electronic states, 3 runs (64 to 77 atoms): 122 to 564 s each on 16 vCPUs (AMD EPYC, Intel Xeon).", "r²SCAN+rVV10 single point on a slab in our DFT code, with a search for lower electronic states, 2 runs (64 to 77 atoms): 151 to 247 s each on 16 vCPUs (AMD EPYC).", "optB88-vdW single point on a slab in our DFT code, with a search for lower electronic states, 2 runs (64 to 77 atoms): 45 to 51 s each on 16 vCPUs (AMD EPYC).", "RPBE single point on a slab in our DFT code, with a search for lower electronic states, 2 runs (64 to 77 atoms): 29 to 82 s each on 16 vCPUs (AMD EPYC, Intel Xeon).", "searches for saddles and their ends with a learned potential, and not DFT (77 atoms): 18 s on one shared H100.", "rev-vdW-DF2 force constants of an adsorbate by finite differences in our DFT code, 3 runs (77 atoms): 759 to 1,097 s each on 16 vCPUs (AMD EPYC)."]}